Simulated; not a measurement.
{"formula": "Ba2GeTe2Se2", "space_group": "P2_1/m", "property": "phonon spectrum", "method": {"name": "harmonic phonons by finite displacements in r²SCAN+rVV10", "program": "The DFT code for the forces and phonopy 4.13 for the interpolation, with our own scripts for the force constants and sums", "known_error": "In our tests of r²SCAN on insulators without moments, the highest optical frequency at Γ, without any longitudinal shift, was typically 1.3% from the measured one (91 crystals) and the entropy at 298 K 1.2% (62), with nine in ten within about 6 and 4%, but one soft polar mode was 30% too low."}, "notes": ["The force constants are from frozen waves at 8 distinct wavevectors, on a superlattice that is at least 14 Å across.", "The LO–TO splitting is from Born charges and ε∞ found by perturbation theory with r²SCAN.", "The optical frequencies at Γ are without the shift of the longitudinal modes.", "The sums over the modes are given whether or not the crystal survives to each temperature, and leave out anharmonicity and thermal expansion.", "An instability between the calculated wavevectors could be missed, as could a weak one to a uniform strain.", "The Debye temperature is that of a Debye spectrum with the same mean frequency, and can lie far from the usual one, which rests on the sound waves.", "The dispersion's lines are in the reciprocal axes of the conventional cell, and run from Γ up to the wave that doubles the primitive cell. A point with * is interpolated, which is least sure for the lowest branches, and can make a real mode imaginary. At ζ = 0 the longitudinal modes have their shift for that direction.", "Wavevectors q are in the reciprocal axes of the conventional cell.", "The values leave out spin–orbit coupling.", "The remaining notes are on the crystal's structure and ground state.", "Without spin–orbit coupling, a narrow gap in r²SCAN+rVV10 of a compound of Sb, Te, Hg or Tl can be too wide as well as too narrow.", "With spin–orbit coupling a gap in r²SCAN+rVV10 is usually too narrow, so it needn't be nearer the real one than the gap without."], "structure": {"cell": {"a": 7.429, "b": 7.211, "c": 9.296, "beta": 108.36}, "sites": [["Ba", "2e", 0.219, 0.25, 0.0546], ["Ba", "2e", 0.2292, 0.25, 0.5568], ["Ge", "2e", 0.7856, 0.25, 0.1989], ["Te", "2e", 0.6062, 0.25, 0.3955], ["Te", "2e", 0.6144, 0.25, 0.9112], ["Se", "4f", 0.0039, 0.0041, 0.7458]], "relaxed_in": "r²SCAN+rVV10", "starting_structure": "a calculated one from the Materials Project"}, "values": {"has_imaginary_modes": false, "highest_frequency_cm-1": 281, "optical_frequencies_at_gamma_cm-1": [35, 42, 46, 50, 55, 57, 58, 60, 62, 64, 67, 72, 75, 75, 82, 82, 83, 85, 88, 88, 91, 96, 105, 107, 108, 112, 121, 134, 138, 143, 147, 174, 175, 235, 239, 270, 272, 272, 272], "highest_longitudinal_frequency_at_gamma_cm-1": 281, "frequencies_at_zone_boundary_cm-1": {"q = (1/2, 0, 1/2)": [17, 25, 27, 39, 42, 46, 49, 50, 56, 58, 60, 61, 67, 68, 69, 69, 79, 82, 83, 86, 89, 90, 92, 95, 100, 101, 108, 110, 115, 116, 136, 138, 142, 146, 175, 176, 236, 243, 272, 272, 272, 273], "q = (1/2, 0, 0)": [23, 36, 40, 41, 46, 46, 52, 53, 55, 55, 56, 60, 62, 68, 68, 71, 73, 76, 82, 83, 85, 86, 94, 95, 106, 106, 109, 110, 113, 120, 136, 138, 142, 148, 176, 179, 235, 239, 271, 272, 273, 277], "q = (0, 0, 1/2)": [28, 32, 34, 35, 45, 48, 55, 56, 57, 57, 57, 59, 65, 66, 68, 73, 76, 81, 82, 83, 84, 86, 87, 95, 97, 100, 109, 109, 115, 117, 141, 143, 146, 146, 174, 175, 238, 248, 270, 272, 272, 273], "q = (0, 1/2, 0)": [34, 34, 41, 41, 42, 42, 53, 53, 59, 59, 64, 64, 65, 65, 74, 74, 81, 81, 84, 84, 87, 87, 92, 92, 103, 103, 123, 123, 126, 126, 131, 131, 139, 139, 168, 168, 236, 236, 265, 265, 281, 281], "q = (1/2, 1/2, 0)": [37, 37, 40, 40, 46, 46, 52, 52, 60, 60, 62, 62, 64, 64, 69, 69, 78, 78, 84, 84, 90, 90, 102, 102, 105, 105, 122, 122, 124, 124, 132, 132, 138, 138, 170, 170, 237, 237, 266, 266, 279, 279], "q = (1/2, 1/2, 1/2)": [37, 37, 45, 45, 46, 46, 48, 48, 55, 55, 58, 58, 62, 62, 78, 78, 82, 82, 86, 86, 90, 90, 97, 97, 102, 102, 121, 121, 125, 125, 131, 131, 136, 136, 169, 169, 238, 238, 265, 265, 279, 279], "q = (0, 1/2, 1/2)": [39, 39, 41, 41, 46, 46, 48, 48, 57, 57, 62, 62, 67, 67, 73, 73, 82, 82, 86, 86, 88, 88, 95, 95, 101, 101, 121, 121, 125, 125, 133, 133, 137, 137, 168, 168, 238, 238, 263, 263, 280, 280]}, "dispersion_cm-1": {"(ζ, 0, 0)": {"ζ = 0": [0, 0, 0, 36, 42, 46, 50, 55, 57, 58, 61, 62, 64, 67, 72, 75, 75, 82, 83, 85, 87, 88, 90, 96, 101, 105, 108, 112, 112, 121, 134, 138, 143, 149, 175, 180, 235, 239, 270, 272, 272, 278], "ζ = 1/4*": [15, 27, 30, 39, 42, 46, 47, 53, 55, 57, 59, 62, 65, 67, 68, 74, 78, 79, 81, 82, 86, 87, 94, 96, 104, 105, 109, 111, 113, 121, 134, 138, 142, 149, 175, 180, 235, 239, 270, 272, 272, 278], "ζ = 1/2": [23, 36, 40, 41, 46, 46, 52, 53, 55, 55, 56, 60, 62, 68, 68, 71, 73, 76, 82, 83, 85, 86, 94, 95, 106, 106, 109, 110, 113, 120, 136, 138, 142, 148, 176, 179, 235, 239, 271, 272, 273, 277]}, "(0, ζ, 0)": {"ζ = 0": [0, 0, 0, 36, 44, 46, 55, 57, 58, 60, 60, 62, 64, 67, 72, 75, 75, 82, 82, 83, 87, 88, 88, 91, 96, 105, 107, 108, 121, 128, 134, 138, 143, 147, 174, 175, 235, 239, 270, 272, 272, 281], "ζ = 1/4*": [16, 22, 33, 36, 47, 50, 52, 54, 57, 58, 62, 62, 63, 68, 73, 76, 78, 81, 82, 87, 87, 87, 89, 92, 98, 103, 114, 114, 123, 128, 132, 136, 141, 144, 171, 172, 235, 238, 267, 268, 277, 281], "ζ = 1/2": [34, 34, 41, 41, 42, 42, 53, 53, 59, 59, 64, 64, 65, 65, 74, 74, 81, 81, 84, 84, 87, 87, 92, 92, 103, 103, 123, 123, 126, 126, 131, 131, 139, 139, 168, 168, 236, 236, 265, 265, 281, 281]}, "(0, 0, ζ)": {"ζ = 0": [0, 0, 0, 36, 42, 46, 50, 55, 57, 58, 60, 62, 65, 67, 72, 75, 75, 82, 83, 84, 85, 88, 91, 94, 96, 105, 108, 112, 112, 121, 138, 142, 143, 148, 174, 175, 235, 252, 270, 272, 272, 273], "ζ = 1/4*": [17, 18, 29, 41, 41, 45, 51, 52, 56, 59, 60, 63, 63, 65, 74, 74, 75, 81, 81, 84, 85, 88, 89, 94, 98, 105, 106, 110, 112, 120, 141, 142, 144, 148, 174, 175, 236, 250, 270, 272, 272, 273], "ζ = 1/2": [28, 32, 34, 35, 45, 48, 55, 56, 57, 57, 57, 59, 65, 66, 68, 73, 76, 81, 82, 83, 84, 86, 87, 95, 97, 100, 109, 109, 115, 117, 141, 143, 146, 146, 174, 175, 238, 248, 270, 272, 272, 273]}}, "density_of_states": {"bin_width_cm-1": 20, "percent_of_modes": [1, 6, 18, 16, 17, 9, 10, 4, 5, 0, 0, 4, 1, 9, 0]}, "mean_frequency_cm-1": 111, "mean_frequency_by_element_cm-1": {"Ba": 77, "Ge": 195, "Te": 82, "Se": 133}, "debye_temperature_of_the_mean_frequency_K": 213, "widest_gap_cm-1": 54, "branch_groups": [{"branches": 34, "range_cm-1": [0, 150], "kinetic_energy_percent": {"Ba": 35, "Te": 32, "Se": 28}}, {"branches": 2, "range_cm-1": [168, 180], "kinetic_energy_percent": {"Se": 48, "Te": 37, "Ge": 13}}, {"branches": 2, "range_cm-1": [234, 254], "kinetic_energy_percent": {"Ge": 75, "Te": 23}}, {"branches": 4, "range_cm-1": [263, 281], "kinetic_energy_percent": {"Ge": 57, "Se": 42}}], "zero_point_energy_meV_per_atom": 20.7, "vibrational_free_energy_meV_per_atom": {"50 K": 19, "100 K": 11, "200 K": -19, "298 K": -61, "600 K": -233, "1000 K": -522}, "vibrational_entropy_J_per_K_mol_atoms": {"50 K": 9.3, "100 K": 21.0, "200 K": 36.1, "298 K": 45.5, "600 K": 62.7, "1000 K": 75.4}, "isochoric_heat_capacity_J_per_K_mol_atoms": {"50 K": 13.4, "100 K": 19.8, "200 K": 23.3, "298 K": 24.1, "600 K": 24.7, "1000 K": 24.9}, "isochoric_specific_heat_at_298_K_J_per_g_K": 0.222, "mean_on_site_force_constant_N_per_m": {"Ba": 55, "Ge": 195, "Te": 69, "Se": 103}, "rms_displacement_along_one_axis_at_298_K_Å": {"Ba": 0.128, "Ge": 0.112, "Te": 0.139, "Se": 0.121}, "rms_displacement_along_one_axis_at_0_K_Å": {"Ba": 0.044, "Ge": 0.043, "Te": 0.046, "Se": 0.046}, "rms_displacement_by_axis_at_298_K_Å": {"Ba": {"a": 0.136, "b": 0.131, "c": 0.111}, "Ge": {"a": 0.111, "b": 0.11, "c": 0.114}, "Te": {"a": 0.135, "b": 0.161, "c": 0.116}, "Se": {"a": 0.127, "b": 0.105, "c": 0.128}}}, "ground_state": {"method": "r²SCAN+rVV10", "program": "dft", "energy_above_hull_meV_per_atom": 0, "magnetic_order": "none"}, "notes_on_the_results": {"notes": ["The zone's boundary is listed only where a wave doubles the cell. The softest mode there has 39% of its kinetic energy on Te, 33% on Ba, 18% on Se and 10% on Ge. Te moves furthest."]}, "run_times": {"this_property": ["r²SCAN+rVV10 single point, 110 runs: from 20 s (14 atoms, 96 k-points) to 2.8 min (28 atoms, 48 k-points) on 16 vCPUs (AMD EPYC), summing to 92 min.", "r²SCAN DFPT permittivity and Born charges with their ground state (14 atoms, 60 k-points, further k-points of its own for the field's response): 3.7 min on 16 vCPUs (AMD EPYC).", "phonopy, phonon spectrum and thermal properties from given force constants (14 atoms): 4 s on 4 vCPUs (AMD EPYC).", "phonopy, phonon density of states from given force constants (14 atoms): 3 s on 4 vCPUs (AMD EPYC).", "phonopy, phonon dispersion from given force constants (14 atoms): 3 s on 4 vCPUs (AMD EPYC).", "Together these used 25 vCPU-hours."]}}